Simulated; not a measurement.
{"material": "amorphous SiO₂/largely crystalline HfO₂ with an oxide layer of 50% Lu and 50% Pm", "family": "dipole layers between amorphous silica and largely crystalline hafnia", "design": {"dopant": "Lu", "codopant": "Pm", "share": 50}, "added_cations_1e14_per_cm2": {"Lu": 3.63, "Pm": 3.63}, "method": "Learned potentials made this structure. NEP89 quenched the two films, and PET-MAD relaxed them, and then, with every mass set to 25 u, melted the middle of the stack at 5000 K, held it at 3200 K for 4.5 ps, cooled it to 1400 K in 9 ps and then to 100 K, and relaxed it. r²SCAN in our DFT code at 500 eV (PAW, Γ point, dipole correction) then relaxed it for up to 12 steps, towards 0.12 eV/Å. Atoms tagged 0 stayed where the potentials put them, and those tagged 2 moved as one body. The undoped stacks' and crystalline oxides' values were calculated beforehand in our DFT code, with the same PAW files. A threshold shift is the vacuum step of a blank, which is the same stack with a layer of HfO₂, less this stack's. The learned potential is poor for open 4f shells, so it melted La in place of Pm, and only the DFT relaxation tells the two apart. There Pm is trivalent, with its 4f electrons held in the core, so their levels are left out of the gap.", "check_against_measurements": "This method missed its check: for six elements, differences between mean shifts were 0.32 V off, where 0.25 was allowed and predicting no change gives 0.44. That supports a large change's direction, and not its size. The other quantities are unchecked. No measured shift was compared for Lu. No measured shift was compared for Pm.", "limits": "There is no silicon channel, gate metal or fixed charge, and the layer was put at the interface by hand. The potentials have no explicit long-range electrostatics. PET-MAD's energies favour large dipoles more than r²SCAN's do, so it probably exaggerates differences between layers. The slab's free faces can set its gap. The melt's height is fixed by an assumed volume for each oxide, which the added thickness mostly repeats.", "note": "This is one small glass. Its step scatters from glass to glass by 0.6 to 1.2 V, depending on the layer, so only the mean of many is a prediction. A state's shares are as our DFT code divides it among the atoms, and another division would give other shares.", "caution": "Some of these results are doubtful; see the notes after them.", "zero_of_the_shifts": "The blank only adds HfO₂ to HfO₂, which should shift nothing, yet its vacuum step lies 0.26 ± 0.05 V from that of the stack with no layer, for an unknown cause. So the zero of these shifts is unsure by about that much, and those from the blank were mostly more negative than the measured ones.", "threshold_shift_of_all_cells_V": {"mean": -0.48, "standard_error": 0.073, "cells": 127, "mean_from_the_stack_with_no_layer": -0.215}, "r2SCAN": {"vacuum_step_hafnia_less_silica_eV": -1.395, "slab_gap_eV": 4.24, "highest_filled_state_shares": {"O": 0.96, "Si": 0.0, "Hf": 0.04, "Lu": 0.0, "Pm": 0.0}, "lowest_empty_state_shares": {"O": 0.49, "Si": 0.02, "Hf": 0.23, "Lu": 0.03, "Pm": 0.23}, "threshold_shift_V": 0.104, "largest_force_left_eV_per_angstrom": 0.208, "dopants": {"Lu": {"effective_coordination_number": 5.45, "oxygen_bond_angstrom": 2.235, "share_of_its_oxygens_on_Si": 0.53, "share_of_its_oxygens_on_Hf": 0.59}, "Pm": {"effective_coordination_number": 4.87, "oxygen_bond_angstrom": 2.353, "share_of_its_oxygens_on_Si": 0.44, "share_of_its_oxygens_on_Hf": 0.56}}, "Si_O_Si_bridges": 39, "oxygens_on_one_Si": 18, "O_O_bonds": 0}, "structure_from_the_learned_potentials": {"cell_angstrom": [10.5, 10.5, 29.0], "elements": "O Si O Si O O O Si Si Si Si O O O O O O O Si O O O O O O O O Si Si O O O Si Si Si Si O O O O O Si O Si Si O O Si O O O Si Si Si O O Si O O O O O O O O O O Si Si O O Si O O O Hf Hf O O O O Hf Hf O O Hf O O O Hf Hf O Hf O O O O O O Hf Hf Hf O Hf Hf O O O O O O O O O Hf Hf Hf O O O O Hf Hf O O O Hf O O Hf O Hf Hf O Hf O O O O Hf O O O O O Lu Pm O Pm O Pm O O Pm O O O Lu O Lu Lu O O O", "tags": "00011100100010000111001100100010110000110000111000011111110011111011111012211122112222122111112111222211121111111112222122222211112121212212222211111111111111111111", "positions_angstrom": [[5.39, 8.342, 5.746], [2.246, 3.444, 5.829], [2.34, 6.485, 7.813], [3.567, 8.825, 10.895], [8.917, 5.427, 10.408], [9.131, 7.484, 15.223], [1.194, 2.421, 5.112], [0.856, 8.887, 6.328], [7.487, 5.678, 9.628], [4.861, 2.137, 6.444], [2.404, 6.354, 6.184], [0.125, 1.775, 7.437], [0.236, 0.06, 10.063], [1.341, 10.381, 5.89], [5.27, 7.155, 8.061], [6.27, 3.005, 6.456], [5.158, 4.375, 8.304], [3.26, 3.611, 10.271], [1.611, 0.797, 10.512], [5.084, 8.715, 10.261], [3.773, 2.955, 5.537], [7.704, 4.504, 8.34], [9.907, 8.062, 12.605], [4.469, 9.434, 18.982], [3.962, 6.274, 5.816], [1.108, 8.76, 7.925], [2.552, 7.946, 9.997], [6.443, 4.4, 7.309], [5.823, 9.786, 6.359], [7.312, 9.922, 5.77], [8.379, 1.177, 10.18], [1.628, 7.661, 5.589], [3.052, 2.972, 17.748], [8.09, 1.239, 11.776], [0.986, 2.712, 8.417], [5.941, 8.342, 8.917], [6.418, 5.698, 6.316], [5.719, 9.681, 7.988], [2.839, 10.32, 10.908], [8.76, 5.83, 13.278], [4.353, 1.982, 7.995], [0.433, 1.247, 5.933], [5.031, 0.62, 5.886], [8.786, 10.09, 6.323], [9.807, 6.971, 13.843], [2.86, 3.872, 12.892], [3.702, 8.267, 12.4], [1.553, 7.498, 8.827], [9.752, 8.802, 6.06], [9.444, 0.815, 5.471], [1.853, 4.984, 5.494], [2.125, 3.564, 11.496], [10.462, 5.164, 10.07], [0.875, 9.692, 16.07], [0.825, 6.43, 13.947], [1.466, 1.981, 11.679], [8.723, 8.926, 11.936], [5.557, 2.531, 10.29], [0.121, 3.906, 9.064], [8.699, 10.322, 7.938], [8.752, 9.088, 10.323], [7.283, 7.337, 9.25], [6.374, 5.429, 10.769], [0.396, 6.61, 9.49], [1.916, 1.704, 9.244], [2.088, 3.343, 7.428], [0.924, 4.662, 11.295], [9.186, 10.426, 9.502], [4.561, 3.113, 9.202], [6.624, 0.944, 12.319], [9.031, 10.494, 12.442], [5.295, 6.881, 6.459], [3.427, 6.362, 14.834], [7.931, 0.598, 23.884], [7.603, 9.348, 22.071], [1.341, 7.161, 18.178], [8.344, 0.83, 16.987], [0.824, 9.935, 14.44], [10.372, 0.603, 23.833], [5.074, 9.354, 21.875], [9.694, 7.967, 19.454], [8.583, 4.007, 13.964], [1.241, 4.098, 22.36], [2.68, 4.097, 23.886], [5.121, 7.603, 23.833], [9.077, 5.848, 23.46], [9.237, 3.908, 19.565], [7.931, 4.098, 23.888], [2.354, 2.348, 22.072], [10.116, 4.29, 17.667], [8.298, 9.306, 19.861], [3.044, 2.968, 16.083], [7.893, 2.506, 19.876], [1.434, 9.344, 18.438], [2.681, 0.597, 23.886], [9.319, 0.665, 19.385], [8.296, 0.962, 15.016], [9.756, 2.237, 17.303], [7.603, 2.35, 22.072], [3.826, 5.848, 23.461], [3.826, 9.347, 23.46], [6.491, 4.1, 22.361], [1.805, 0.483, 16.548], [9.035, 6.123, 19.951], [0.655, 0.868, 18.451], [2.353, 9.348, 22.071], [5.725, 0.349, 16.444], [6.029, 6.403, 17.385], [3.265, 6.951, 18.033], [1.001, 5.344, 16.716], [1.65, 0.578, 20.233], [1.896, 7.614, 20.266], [7.251, 7.519, 20.244], [7.408, 9.728, 18.092], [5.641, 0.424, 18.499], [1.24, 0.598, 22.36], [9.077, 2.349, 23.461], [10.372, 4.104, 23.83], [10.326, 2.355, 21.876], [4.517, 1.191, 14.096], [7.932, 7.598, 23.885], [1.241, 7.598, 22.358], [9.076, 9.348, 23.46], [2.681, 7.597, 23.884], [10.325, 9.357, 21.874], [10.324, 5.857, 21.874], [2.726, 9.37, 19.927], [8.67, 5.924, 17.984], [7.083, 2.034, 18.111], [7.697, 6.416, 16.262], [2.353, 5.847, 22.071], [3.774, 0.838, 15.871], [6.49, 7.598, 22.36], [3.821, 9.304, 15.306], [6.49, 0.598, 22.359], [6.649, 4.032, 20.255], [7.604, 5.847, 22.074], [10.372, 7.603, 23.83], [0.408, 5.63, 19.151], [3.826, 2.347, 23.462], [5.076, 2.354, 21.877], [5.121, 4.102, 23.832], [5.122, 0.6, 23.832], [5.074, 5.857, 21.876], [6.597, 4.22, 13.604], [2.332, 8.048, 14.087], [5.008, 5.748, 19.349], [3.927, 1.543, 17.972], [5.102, 2.806, 12.464], [1.51, 2.772, 18.301], [6.253, 9.993, 14.198], [8.456, 4.572, 15.892], [6.759, 0.582, 20.269], [6.068, 6.45, 12.773], [0.022, 3.303, 14.414], [1.361, 8.156, 16.213], [7.295, 8.469, 12.496], [10.18, 1.249, 13.956], [6.318, 7.445, 14.992], [1.926, 4.678, 14.85], [4.467, 7.438, 16.308], [10.01, 10.113, 16.879], [8.802, 2.476, 12.536], [3.807, 4.147, 18.481]]}, "structure_after_r2SCAN": {"cell_angstrom": [10.5, 10.5, 29.0], "elements": "O Si O Si O O O Si Si Si Si O O O O O O O Si O O O O O O O O Si Si O O O Si Si Si Si O O O O O Si O Si Si O O Si O O O Si Si Si O O Si O O O O O O O O O O Si Si O O Si O O O Hf Hf O O O O Hf Hf O O Hf O O O Hf Hf O Hf O O O O O O Hf Hf Hf O Hf Hf O O O O O O O O O Hf Hf Hf O O O O Hf Hf O O O Hf O O Hf O Hf Hf O Hf O O O O Hf O O O O O Lu Pm O Pm O Pm O O Pm O O O Lu O Lu Lu O O O", "tags": "00011100100010000111001100100010110000110000111000011111110011111011111012211122112222122111112111222211121111111112222122222211112121212212222211111111111111111111", "positions_angstrom": [[5.39, 8.342, 5.746], [2.246, 3.444, 5.829], [2.34, 6.485, 7.813], [3.603, 8.85, 10.839], [8.92, 5.413, 10.415], [9.42, 7.716, 15.107], [1.194, 2.421, 5.112], [0.856, 8.887, 6.328], [7.466, 5.664, 9.683], [4.861, 2.137, 6.444], [2.404, 6.354, 6.184], [0.125, 1.775, 7.437], [0.246, 0.069, 10.087], [1.341, 10.381, 5.89], [5.27, 7.155, 8.061], [6.27, 3.005, 6.456], [5.158, 4.375, 8.304], [3.204, 3.672, 10.103], [1.63, 0.805, 10.503], [5.103, 8.793, 10.221], [3.773, 2.955, 5.537], [7.704, 4.504, 8.34], [9.92, 8.212, 12.482], [4.886, 9.854, 18.736], [3.962, 6.274, 5.816], [1.108, 8.76, 7.925], [2.574, 7.948, 9.988], [6.443, 4.4, 7.309], [5.823, 9.786, 6.359], [7.312, 9.922, 5.77], [8.472, 1.328, 10.11], [1.628, 7.661, 5.589], [3.459, 3.373, 17.565], [8.276, 1.49, 11.716], [0.986, 2.712, 8.417], [5.941, 8.342, 8.917], [6.418, 5.698, 6.316], [5.719, 9.681, 7.988], [2.84, 10.319, 10.918], [9.057, 5.892, 13.31], [4.353, 1.982, 7.995], [0.433, 1.247, 5.933], [5.031, 0.62, 5.886], [8.786, 10.09, 6.323], [10.02, 7.13, 13.718], [3.084, 3.982, 12.729], [3.885, 8.308, 12.325], [1.553, 7.498, 8.827], [9.752, 8.802, 6.06], [9.444, 0.815, 5.471], [1.853, 4.984, 5.494], [2.222, 3.638, 11.417], [10.466, 5.165, 10.077], [1.155, 10.11, 15.84], [1.09, 6.732, 13.757], [1.54, 2.028, 11.673], [8.72, 9.115, 11.924], [5.502, 2.552, 10.288], [0.121, 3.906, 9.064], [8.699, 10.322, 7.938], [8.659, 9.223, 10.31], [7.258, 7.326, 9.303], [6.376, 5.429, 10.866], [0.394, 6.615, 9.489], [1.921, 1.692, 9.228], [2.088, 3.343, 7.428], [0.983, 4.691, 11.274], [9.192, 10.506, 9.481], [4.539, 3.123, 9.177], [6.82, 1.351, 12.335], [9.085, 10.68, 12.426], [5.295, 6.881, 6.459], [3.782, 6.642, 14.633], [8.403, 1.102, 23.639], [8.075, 9.852, 21.826], [1.68, 7.626, 18.031], [8.703, 1.371, 16.703], [1.125, 10.236, 14.2], [10.844, 1.106, 23.588], [5.546, 9.858, 21.63], [10.129, 8.423, 19.196], [8.732, 4.057, 13.984], [1.712, 4.602, 22.114], [3.152, 4.6, 23.641], [5.593, 8.106, 23.588], [9.549, 6.352, 23.214], [9.61, 4.392, 19.406], [8.403, 4.602, 23.643], [2.826, 2.852, 21.827], [10.484, 4.723, 17.495], [8.735, 9.774, 19.607], [3.43, 3.366, 15.901], [8.264, 2.978, 19.625], [1.837, 9.852, 18.21], [3.153, 1.101, 23.641], [9.734, 1.122, 19.253], [8.684, 1.823, 14.789], [10.126, 2.674, 17.213], [8.075, 2.853, 21.827], [4.297, 6.351, 23.216], [4.298, 9.85, 23.214], [6.962, 4.603, 22.116], [2.103, 0.91, 16.249], [9.424, 6.584, 19.753], [1.029, 1.328, 18.264], [2.825, 9.852, 21.826], [6.1, 0.765, 16.157], [6.379, 6.755, 17.304], [3.607, 7.33, 17.906], [1.343, 5.711, 16.487], [2.101, 1.082, 20.001], [2.275, 8.129, 20.049], [7.686, 8.009, 20.022], [7.821, 10.222, 17.851], [6.066, 0.832, 18.244], [1.712, 1.102, 22.115], [9.549, 2.852, 23.216], [10.844, 4.607, 23.585], [10.798, 2.859, 21.63], [4.666, 1.522, 13.874], [8.404, 8.102, 23.64], [1.713, 8.102, 22.113], [9.548, 9.852, 23.215], [3.153, 8.1, 23.639], [10.797, 9.861, 21.629], [10.796, 6.36, 21.629], [3.14, 9.862, 19.68], [9.074, 6.379, 17.79], [7.432, 2.495, 17.87], [8.004, 6.642, 16.111], [2.825, 6.35, 21.826], [4.077, 1.226, 15.696], [6.962, 8.102, 22.115], [4.207, 9.634, 15.127], [6.962, 1.101, 22.114], [7.043, 4.543, 20.006], [8.076, 6.351, 21.828], [10.844, 8.107, 23.585], [0.806, 6.069, 18.958], [4.298, 2.851, 23.216], [5.548, 2.857, 21.632], [5.593, 4.606, 23.587], [5.594, 1.103, 23.587], [5.546, 6.36, 21.631], [6.771, 4.497, 13.623], [2.546, 8.313, 14.004], [5.357, 6.133, 19.183], [4.292, 1.917, 17.764], [5.352, 3.164, 12.384], [1.916, 3.196, 18.098], [6.288, 10.312, 14.0], [8.774, 4.78, 15.877], [7.153, 1.066, 20.024], [6.054, 6.695, 12.836], [0.39, 3.614, 14.223], [1.637, 8.574, 16.071], [7.272, 8.705, 12.485], [10.629, 1.633, 13.602], [6.582, 7.636, 14.864], [2.187, 4.935, 14.661], [4.804, 7.727, 16.162], [10.295, 10.572, 16.608], [9.104, 2.745, 12.301], [4.235, 4.517, 18.316]]}, "notes_on_the_results": {"known_limit": "Where our DFT code holds a lanthanide's 4f shell in the core, it uses pslibrary's PAW files with an added f projector. That projector was set by agreement with VASP, so a repeat in VASP isn't wholly independent. "}, "run_times": ["melt and quench of 2 cells with the learned potential PET-MAD, 64 runs (164 atoms): 2,799 to 5,466 s each on 4 vCPUs (AMD EPYC, Intel Xeon).", "r²SCAN relaxation in our DFT code, 128 runs (164 atoms): 192 to 1,588 s each on 16 vCPUs (AMD EPYC, Intel Xeon).", "HSE06 single point in our DFT code, 4 runs (164 atoms): 889 to 1,066 s each on 16 vCPUs (Intel Xeon)."]}